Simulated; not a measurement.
{"material": "amorphous Lu₀.₉Ca₀.₁O₁.₄₅ on 4H-SiC", "family": "amorphous insulators on GaN and silicon carbide", "design": {"channel": "4H-SiC", "host": "Lu", "guest": "Ca", "share": 0.1, "nitrogen": 0}, "what": "one cell of amorphous Lu₀.₉Ca₀.₁O₁.₄₅", "formula": "Ca4Lu36O58", "method": "Quenched from the melt with the learned potential PET-MAD, which also gave the vibrations, and relaxed with its cell in r²SCAN (our DFT code). The gap with vibrations is from one snapshot, so its difference from the gap at rest is noisy. A gap is at Γ. It passes over one filled level for every 20 anions, and up to as many empty ones that are spread over fewer than ten atoms. The optical permittivity is from r²SCAN in VASP.", "check_against_measurements": {"summary": "Barriers for holes were compared with 18 photoemission values from three groups, mostly of simple oxides on GaN. A change of insulator within one group's values was 0.63 eV off, against 1.03 eV for predicting no change, but among the metal oxides alone it was hardly better than predicting no change. Barriers for electrons failed the same check (1.6 eV off, no better than no change), and oxynitrides, the interface's own dipole and the other properties are unchecked.", "properties": {"barrier for holes": {"bar": "missed, with an error in a change of 0.63 eV, where 0.5 was allowed and predicting no change gives 1.03", "least_change_taken_as_resolved": "0.65 eV"}}, "failed": {"barrier for electrons": "an error in a change of 1.63 eV, against a bar of 0.50 and 1.60 for predicting no change"}}, "known_limit": "Against 12 measured cases on GaN and SiC, ten of this method's conduction edges were within about 0.8 eV, as often high as low. MgO's was about 3 eV too low, and that of an oxide of Al and Ti 1.5 eV too high. So a change in the barrier for electrons between insulators was no better than predicting none.", "caveats": ["By our own rule, a cell is partly crystallised if its cations' strongest Bragg peak is over half a perfect crystal's. Glassy ones have 0.15 to 0.4 of it, and some lie between.", "The hybrid's gaps of these glasses can miss those of real films by about 2 eV either way. Silica's is 9.9 eV against a measured 8.9 (Afanas'ev and Stesmans, 2000), and MgO's barriers on GaN are 2.3 eV for holes and 0.1 for electrons, against a measured 1.2 and 2.8 (Supardan and colleagues, 2019)."], "quench_ps": 14.4, "partly_crystallised": false, "density_g_cm3": 8.424, "optical_permittivity_zz": 3.542, "gap_ev": {"r2scan": 3.529, "hse06": 4.71, "dielectric_dependent_pbe0": 5.736, "dielectric_dependent_pbe0_with_vibrations": 5.513}, "cations": {"Ca": {"anions_around": 5.5, "median_bond_angstrom": 2.369}, "Lu": {"anions_around": 5.806, "median_bond_angstrom": 2.217}}, "largest_force_left_ev_angstrom": 0.034, "structure_from_learned_potential": {"lattice_angstrom": [[11.305, 0.0, 0.0], [0.0, 11.305, 0.0], [0.0, 0.0, 11.305]], "sites_fractional": [["O", 0.948, 0.6819, 0.2576], ["O", 0.8355, 0.2132, 0.2085], ["O", 0.7765, 0.1596, 0.8795], ["O", 0.6926, 0.3435, 0.3874], ["Lu", 0.0965, 0.8372, 0.8839], ["Lu", 0.0013, 0.3363, 0.5981], ["O", 0.2153, 0.648, 0.4909], ["Lu", 0.5851, 0.7292, 0.4973], ["Lu", 0.881, 0.3416, 0.3417], ["O", 0.7065, 0.4587, 0.1629], ["O", 0.1546, 0.0272, 0.8684], ["Lu", 0.8314, 0.7705, 0.3759], ["O", 0.9831, 0.4427, 0.2221], ["O", 0.4758, 0.3586, 0.5874], ["O", 0.3566, 0.1575, 0.3609], ["Ca", 0.6888, 0.0036, 0.4421], ["Lu", 0.5771, 0.5395, 0.03], ["O", 0.3636, 0.5796, 0.695], ["Lu", 0.8846, 0.0363, 0.1647], ["Lu", 0.8649, 0.5687, 0.1227], ["O", 0.222, 0.8685, 0.035], ["O", 0.0158, 0.2334, 0.4336], ["Lu", 0.4473, 0.06, 0.2053], ["O", 0.1651, 0.407, 0.6371], ["Lu", 0.6601, 0.2703, 0.2006], ["Lu", 0.9997, 0.5611, 0.846], ["Lu", 0.145, 0.0487, 0.0718], ["O", 0.5653, 0.183, 0.0698], ["Ca", 0.3435, 0.7242, 0.3397], ["O", 0.0868, 0.0862, 0.2467], ["O", 0.5976, 0.1225, 0.3065], ["Lu", 0.2035, 0.2998, 0.7789], ["Lu", 0.3731, 0.9938, 0.4784], ["Ca", 0.0915, 0.7595, 0.1421], ["Lu", 0.326, 0.4676, 0.2123], ["Lu", 0.0185, 0.0411, 0.4209], ["Lu", 0.9114, 0.8437, 0.6497], ["O", 0.2092, 0.6224, 0.2312], ["Lu", 0.6017, 0.5133, 0.3227], ["O", 0.8761, 0.6815, 0.7582], ["O", 0.9488, 0.7093, 0.5116], ["Lu", 0.9521, 0.094, 0.8636], ["Lu", 0.0546, 0.3516, 0.0658], ["Lu", 0.6362, 0.0407, 0.9506], ["Lu", 0.1346, 0.0382, 0.6697], ["O", 0.9539, 0.0236, 0.5951], ["O", 0.109, 0.8543, 0.691], ["O", 0.7456, 0.9387, 0.0779], ["O", 0.4761, 0.1024, 0.8611], ["O", 0.6266, 0.6246, 0.656], ["O", 0.7273, 0.6124, 0.4243], ["O", 0.5034, 0.6254, 0.8816], ["O", 0.9392, 0.4669, 0.4776], ["O", 0.187, 0.9969, 0.4906], ["O", 0.1413, 0.4227, 0.9119], ["Lu", 0.4187, 0.2637, 0.9894], ["Lu", 0.0737, 0.5759, 0.3767], ["O", 0.4081, 0.4474, 0.0416], ["O", 0.9217, 0.9135, 0.8295], ["Lu", 0.5166, 0.2529, 0.4275], ["O", 0.4012, 0.9133, 0.3131], ["O", 0.4314, 0.8231, 0.5676], ["O", 0.6467, 0.8258, 0.3316], ["O", 0.5271, 0.0981, 0.5482], ["Lu", 0.357, 0.9609, 0.9341], ["Lu", 0.7936, 0.3465, 0.8638], ["O", 0.1552, 0.6648, 0.8194], ["O", 0.8721, 0.9576, 0.3367], ["O", 0.6271, 0.4116, 0.8819], ["O", 0.9936, 0.9275, 0.0544], ["O", 0.2178, 0.3205, 0.1576], ["O", 0.9027, 0.4444, 0.9777], ["O", 0.7182, 0.6829, 0.0593], ["O", 0.8797, 0.4308, 0.7174], ["O", 0.9725, 0.6848, 0.9924], ["O", 0.4832, 0.3677, 0.2738], ["Lu", 0.1918, 0.2393, 0.3249], ["Lu", 0.5284, 0.7683, 0.7657], ["O", 0.3862, 0.3373, 0.8164], ["O", 0.4976, 0.9347, 0.0623], ["O", 0.7408, 0.838, 0.5515], ["O", 0.3558, 0.8335, 0.8006], ["Lu", 0.5229, 0.4855, 0.736], ["O", 0.3228, 0.1149, 0.0638], ["Lu", 0.5994, 0.8043, 0.1543], ["Lu", 0.8139, 0.8057, 0.9418], ["Lu", 0.3186, 0.4874, 0.5323], ["Ca", 0.305, 0.5588, 0.8944], ["O", 0.5057, 0.6348, 0.1891], ["O", 0.6532, 0.8722, 0.854], ["O", 0.4613, 0.587, 0.4306], ["O", 0.0378, 0.2075, 0.7385], ["Lu", 0.4577, 0.1926, 0.699], ["O", 0.2855, 0.1537, 0.6692], ["O", 0.0105, 0.1773, 0.0194], ["Lu", 0.2549, 0.7375, 0.6589], ["Lu", 0.823, 0.583, 0.5956], ["O", 0.2245, 0.418, 0.3805]]}, "structure_after_r2scan": {"lattice_angstrom": [[11.198, -0.083, 0.192], [-0.083, 11.263, 0.004], [0.192, 0.004, 11.549]], "sites_fractional": [["O", 0.946, 0.6943, 0.254], ["O", 0.8497, 0.2296, 0.2018], ["O", 0.7828, 0.1601, 0.8861], ["O", 0.6919, 0.3464, 0.3793], ["Lu", 0.0996, 0.8371, 0.8811], ["Lu", 0.9969, 0.3283, 0.6021], ["O", 0.2139, 0.6404, 0.5013], ["Lu", 0.58, 0.7211, 0.5076], ["Lu", 0.8826, 0.3476, 0.3468], ["O", 0.7003, 0.4653, 0.1567], ["O", 0.1604, 0.0293, 0.8636], ["Lu", 0.8268, 0.7715, 0.3769], ["O", 0.9733, 0.4565, 0.2242], ["O", 0.481, 0.3547, 0.5857], ["O", 0.3576, 0.1557, 0.3439], ["Ca", 0.6751, 0.9976, 0.4367], ["Lu", 0.5706, 0.5466, 0.0388], ["O", 0.3698, 0.5756, 0.6953], ["Lu", 0.8875, 0.0465, 0.171], ["Lu", 0.8618, 0.5756, 0.1232], ["O", 0.2232, 0.8739, 0.026], ["O", 0.0067, 0.2288, 0.4351], ["Lu", 0.4488, 0.0731, 0.1891], ["O", 0.1567, 0.4057, 0.6531], ["Lu", 0.6679, 0.2755, 0.1952], ["Lu", 0.0079, 0.5618, 0.8509], ["Lu", 0.1504, 0.0532, 0.0687], ["O", 0.5739, 0.1856, 0.0682], ["Ca", 0.3501, 0.7205, 0.3499], ["O", 0.0828, 0.0754, 0.2443], ["O", 0.6, 0.1253, 0.2993], ["Lu", 0.1953, 0.2925, 0.7885], ["Lu", 0.3709, 0.9916, 0.4534], ["Ca", 0.102, 0.7568, 0.1408], ["Lu", 0.3186, 0.463, 0.2181], ["Lu", 0.0096, 0.0376, 0.4225], ["Lu", 0.9095, 0.8355, 0.6522], ["O", 0.2083, 0.6246, 0.245], ["Lu", 0.5997, 0.5181, 0.3206], ["O", 0.8983, 0.6601, 0.7397], ["O", 0.9499, 0.7138, 0.5014], ["Lu", 0.9549, 0.0876, 0.8691], ["Lu", 0.0404, 0.3497, 0.0742], ["Lu", 0.6397, 0.0424, 0.9513], ["Lu", 0.1346, 0.035, 0.663], ["O", 0.9557, 0.0133, 0.5953], ["O", 0.1214, 0.8506, 0.6901], ["O", 0.7387, 0.9547, 0.094], ["O", 0.4902, 0.109, 0.8514], ["O", 0.6331, 0.6203, 0.6622], ["O", 0.7263, 0.6087, 0.4283], ["O", 0.5093, 0.6202, 0.8845], ["O", 0.9464, 0.4654, 0.4821], ["O", 0.1857, 0.0122, 0.4802], ["O", 0.1355, 0.4194, 0.9198], ["Lu", 0.4421, 0.2746, 0.9725], ["Lu", 0.0673, 0.5915, 0.3869], ["O", 0.4006, 0.448, 0.0452], ["O", 0.9256, 0.9044, 0.8296], ["Lu", 0.5139, 0.2552, 0.4186], ["O", 0.414, 0.9114, 0.2871], ["O", 0.4112, 0.8193, 0.5309], ["O", 0.6377, 0.8169, 0.3432], ["O", 0.5149, 0.0953, 0.5346], ["Lu", 0.362, 0.9663, 0.9199], ["Lu", 0.7848, 0.3452, 0.8677], ["O", 0.1675, 0.6664, 0.8289], ["O", 0.8591, 0.9638, 0.3391], ["O", 0.6089, 0.3956, 0.8933], ["O", 0.9853, 0.9318, 0.0495], ["O", 0.1968, 0.321, 0.1698], ["O", 0.8946, 0.4479, 0.977], ["O", 0.7126, 0.6956, 0.0739], ["O", 0.8526, 0.4079, 0.7057], ["O", 0.9747, 0.6874, 0.9928], ["O", 0.4838, 0.3702, 0.2701], ["Lu", 0.1873, 0.2312, 0.3288], ["Lu", 0.5617, 0.7633, 0.7833], ["O", 0.3811, 0.3408, 0.8103], ["O", 0.4943, 0.9384, 0.0504], ["O", 0.7344, 0.8362, 0.5613], ["O", 0.3901, 0.84, 0.7861], ["Lu", 0.523, 0.478, 0.736], ["O", 0.3274, 0.128, 0.0485], ["Lu", 0.5808, 0.8155, 0.1697], ["Lu", 0.8254, 0.8261, 0.9782], ["Lu", 0.3126, 0.4807, 0.539], ["Ca", 0.3068, 0.5483, 0.8937], ["O", 0.4955, 0.637, 0.1952], ["O", 0.6777, 0.8722, 0.8692], ["O", 0.4611, 0.5794, 0.437], ["O", 0.0323, 0.1996, 0.7379], ["Lu", 0.4551, 0.1894, 0.6884], ["O", 0.2806, 0.1574, 0.6698], ["O", 0.0138, 0.1743, 0.0193], ["Lu", 0.2727, 0.7383, 0.6589], ["Lu", 0.8232, 0.5724, 0.5943], ["O", 0.2321, 0.4044, 0.3895]]}, "run_times": ["r²SCAN and HSE06 on the channel's crystal in our DFT code (8 atoms): 8 s on 16 vCPUs (Intel Xeon).", "melt, quench and vibrations of the glass with PET-MAD, 6 runs (98 atoms): 849 to 3,425 s each on 4 vCPUs (AMD EPYC, Intel Xeon).", "r²SCAN relaxation of the glass in our DFT code, 6 runs (98 atoms): 200 to 2,115 s each on 16 vCPUs (AMD EPYC, Intel Xeon).", "levels of the glass in our DFT code, once with HSE06 and twice with dielectric-dependent PBE0, 6 runs (98 atoms): 679 to 1,018 s each on 16 vCPUs (AMD EPYC, Intel Xeon).", "melt and quench of the insulator on the channel with PET-MAD, 10 runs (273 atoms): 646 to 12,651 s each on 16 vCPUs (AMD EPYC, Intel Xeon).", "r²SCAN relaxation of the stack in our DFT code, 10 runs (369 atoms): 258 to 908 s each on 16 vCPUs (AMD EPYC, Intel Xeon)."]}